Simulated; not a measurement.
{"material": "HfRh₃ on GaN(10-10)", "family": "contacts to nitride semiconductors", "design": {"semiconductor": "GaN", "face": "(10-10)", "contact": "HfRh3"}, "name": "HfRh₃ on GaN(10-10)", "semiconductor": "GaN", "semiconductor_face": "(10-10)", "contact": "HfRh3", "contact_structure": "relaxed from COD 1537856", "contact_space_group": "Pm-3m", "spin": "none, so any magnetic order is left out", "terminating_element": null, "segregated_element": null, "method": "Periodic cells of alternating semiconductor and contact, each with two interfaces and its own orientation of the contact, which takes the strain. The learned potential PET-MAD chose each cell's endings and arrangement. Our DFT code then relaxed all but the semiconductor's middle in r²SCAN (PAW, 480 eV). A barrier joins r²SCAN's Fermi level to the bulk's HSE06 band edges through the electrostatic potential in that middle, with spin–orbit coupling in the valence edge. It and the interface energy are means of the cell's two interfaces. The interface energy is against the bulk semiconductor and the strained contact, whose strain energy is the learned potential's, at the chemical potentials given, which are in the middle of any range that is left free, and against the pure element for any added atoms. That with no reservoir has each cell at the potentials that favour it least, of those that the two crystals allow. A relaxation has settled once its forces are under 0.12 eV/Å and the next step promises under 0.03 eV, or once they are under 0.35 eV/Å and two steps have gained under 0.03 eV.", "check_against_measurements": {"summary": "This method failed its comparison with measurements on such contacts. Against published electron barriers of 13 contacts on GaN and AlN, it was 1.16 eV off (root mean square), though studies of n-type and p-type layers differ by more than that among themselves. Within one study, the difference between two contacts was 1.00 eV off, which is worse than the 0.42 eV of predicting none. AlGaN₂, BN, most compounds and interface energies are unchecked. That comparison came before the search was made to favour stoichiometric faces, and a rerun of most of its cases was still worse than predicting none. The calculated gaps of GaN and AlN are 3.15 and 5.61 eV, against a measured 3.43 (Liu et al., MRS Proceedings) and 6.02 (Physical Review B 82, 075208, 2010). So these values are this method's, and aren't known to be a real contact's.", "properties": {}}, "notes": ["with one cell, the barrier is that of the arrangement found, and another search could give a different one", "every interface is clean and at 0 K; the search lets the outer 3 to 4 Å of each crystal mix, which for a reactive metal can take up most or all of the contact, as that may be only 11 Å thick", "the search is short and can miss the lowest arrangement, and the barriers have no image lowering or band bending", "the k-mesh is shifted to leave out the zone's centre, so states at a band's very edge aren't sampled; a negative barrier means that the Fermi level lies in the band, and its size is rough", "VASP supplied the band edges' small steps from the k-mesh to the true extrema, and the spin–orbit shift", "in choosing the cells, any more or less N than a stoichiometric face has was priced at whichever end of the semiconductor's range of chemical potentials favours it least"], "electron_barrier_eV": 1.33, "hole_barrier_eV": 1.82, "hse06_band_gap_eV": 3.15, "interface_energy_J_per_m2": 1.45, "interface_energy_with_no_reservoir_J_per_m2": 2.04, "values_are": "means over the cells", "cells_without_a_result": 0, "barrier_standard_error_eV": 0.27, "barrier_standard_error_is": "from the 0.27 eV by which such a contact's cells usually scatter", "chemical_potentials_against_the_elements_eV": {"Ga": -0.65, "N": -0.65, "Hf": -1.56, "Rh": -0.52}, "cells": [{"contact_face": "(111)", "contact_strains_percent": [-0.3, -6.2], "area_angstrom2": 49.7, "formula": "Ga49Hf13N49Rh32", "electron_barrier_eV": 1.33, "hole_barrier_eV": 1.82, "interface_energy_J_per_m2": 1.45, "rough_electron_barriers_at_the_semiconductors_upper_and_lower_faces_from_the_field_in_its_middle_eV": [1.41, 1.25], "k_mesh": [6, 4, 1], "largest_force_eV_per_angstrom": 0.043, "relaxation_settled": true, "thickest_mixed_layer_angstrom": 0.8, "contact_atoms": 45, "contact_atoms_over_3.6_angstrom_from_the_semiconductors": 25, "structure_from_the_learned_potential": {"lattice_angstrom": [[0.0, 5.194, 0.0], [-9.565, 0.0, 0.0], [-4.642, 1.943, 36.382]], "species": ["Hf", "Hf", "Rh", "Rh", "Rh", "Rh", "Rh", "Rh", "Rh", "Rh", "Rh", "Rh", "Hf", "Hf", "Hf", "Ga", "Ga", "N", "N", "N", "Ga", "N", "Ga", "N", "N", "Ga", "Ga", "Ga", "N", "Ga", "Ga", "N", "N", "N", "N", "N", "Ga", "Ga", "Ga", "Ga", "N", "Ga", "N", "Ga", "N", "Ga", "N", "Ga", "N", "Ga", "N", "Ga", "N", "Ga", "N", "Ga", "N", "Ga", "N", "Ga", "N", "Ga", "N", "Ga", "N", "Ga", "N", "Ga", "N", "Ga", "N", "Ga", "N", "Ga", "N", "Ga", "N", "Ga", "N", "Ga", "N", "Ga", "N", "Ga", "N", "Ga", "N", "Ga", "Ga", "Ga", "N", "N", "N", "N", "N", "Ga", "Ga", "N", "Ga", "Ga", "Ga", "N", "N", "N", "Ga", "N", "N", "Ga", "N", "Ga", "Ga", "Hf", "Hf", "Rh", "Rh", "Rh", "Ga", "Rh", "N", "Rh", "Rh", "Rh", "Rh", "Hf", "Hf", "Rh", "Rh", "Hf", "Hf", "Rh", "Rh", "Rh", "Rh", "Rh", "Rh", "Hf", "Hf", "Rh", "Rh", "Rh", "Rh", "Rh", "Rh"], "cartesian_positions_angstrom": [[-3.895, 3.172, -14.882], [-8.668, 0.573, -14.819], [-3.957, 0.582, -14.758], [-6.32, 1.94, -14.732], [-1.565, 1.836, -14.699], [-6.342, 4.473, -14.716], [-1.576, 4.502, -14.698], [-8.802, 3.172, -14.632], [-4.765, 4.47, -12.571], [-2.588, 0.702, -12.567], [-6.979, 0.65, -12.498], [-9.572, 1.016, -12.423], [-1.546, 3.193, -12.22], [-7.716, 3.143, -12.223], [-4.738, 2.057, -12.001], [-1.608, 0.134, -10.222], [-7.994, 0.114, -10.204], [-7.957, 3.293, -10.132], [-1.595, 3.306, -10.127], [-4.78, 3.099, -10.113], [-4.788, 5.051, -10.048], [-0.016, 0.695, -9.208], [-9.558, 2.648, -9.234], [-3.199, 0.62, -9.17], [-6.379, 0.61, -9.172], [-3.143, 2.576, -9.172], [-6.411, 2.564, -9.168], [-0.004, 5.205, -7.377], [-9.564, 3.248, -7.377], [-3.178, 5.183, -7.328], [-6.39, 5.178, -7.328], [-3.186, 3.227, -7.353], [-6.378, 3.222, -7.352], [-1.588, 0.643, -6.436], [-7.982, 0.641, -6.438], [-4.784, 0.627, -6.432], [-1.581, 2.599, -6.436], [-7.983, 2.598, -6.436], [-4.782, 2.583, -6.431], [-4.782, -0.004, -4.588], [-4.783, 3.235, -4.602], [-1.591, 0.002, -4.593], [-1.593, 3.24, -4.603], [-7.974, 0.001, -4.594], [-7.973, 3.239, -4.603], [-6.377, 2.599, -3.682], [-6.377, 0.642, -3.682], [-3.188, 2.599, -3.682], [-3.188, 0.642, -3.682], [0.0, 2.599, -3.682], [0.0, 0.642, -3.682], [-3.188, 0.002, -1.841], [-3.188, 3.239, -1.841], [0.0, 0.002, -1.841], [0.0, 3.239, -1.841], [-6.377, 0.002, -1.841], [-6.377, 3.239, -1.841], [-4.783, 2.599, -0.92], [-4.783, 0.642, -0.92], [-1.594, 2.599, -0.92], [-1.594, 0.642, -0.92], [-7.971, 2.599, -0.92], [-7.971, 0.642, -0.92], [-1.594, 0.002, 0.92], [-1.594, 3.239, 0.92], [-7.971, 0.002, 0.92], [-7.971, 3.239, 0.92], [-4.783, 0.002, 0.92], [-4.783, 3.239, 0.92], [-3.188, 2.599, 1.841], [-3.188, 0.642, 1.841], [0.0, 2.599, 1.841], [0.0, 0.642, 1.841], [-6.377, 2.599, 1.841], [-6.377, 0.642, 1.841], [0.0, 0.002, 3.682], [0.0, 3.239, 3.682], [-6.377, 0.002, 3.682], [-6.377, 3.239, 3.682], [-3.188, 0.002, 3.682], [-3.188, 3.239, 3.682], [-1.593, 2.598, 4.592], [-1.592, 0.643, 4.601], [-7.971, 2.599, 4.593], [-7.973, 0.644, 4.598], [-4.783, 2.598, 4.597], [-4.783, 0.642, 4.6], [-7.976, 5.202, 6.435], [-4.782, 5.197, 6.438], [-1.584, 5.201, 6.44], [-1.593, 3.245, 6.43], [-7.973, 3.245, 6.433], [-4.784, 3.239, 6.441], [-3.183, 0.643, 7.348], [-6.382, 0.645, 7.348], [-3.182, 2.596, 7.341], [-0.002, 2.605, 7.339], [-9.56, 0.651, 7.374], [-6.382, 2.6, 7.347], [-3.172, 5.205, 9.183], [-6.406, 5.205, 9.185], [-0.004, 3.287, 9.167], [-3.178, 3.252, 9.18], [-6.397, 3.254, 9.191], [-9.546, 5.232, 9.241], [-4.78, 0.619, 10.062], [-1.6, 0.691, 10.104], [-8.013, 2.599, 10.09], [-7.954, 0.679, 10.125], [-4.778, 2.618, 10.116], [-1.57, 2.697, 10.157], [-4.98, 5.258, 12.079], [-1.546, 0.552, 12.193], [-7.703, 1.062, 12.285], [-0.185, 3.044, 12.4], [-2.794, 3.42, 12.388], [-7.421, 3.772, 12.494], [-5.264, 2.648, 12.549], [-3.434, 1.231, 12.884], [-1.286, 3.836, 14.596], [-8.469, 2.528, 14.634], [-6.126, 1.203, 14.645], [-3.686, 5.108, 14.65], [-8.496, 5.132, 14.735], [-3.684, 2.494, 14.769], [-6.065, 3.841, 14.813], [-1.223, 1.278, 14.874], [-6.908, 2.535, 16.992], [-2.143, 5.141, 17.009], [-6.911, 5.132, 17.044], [-2.132, 2.552, 17.073], [-9.312, 3.838, 16.988], [-4.534, 1.235, 17.012], [-9.277, 1.245, 17.056], [-4.508, 3.843, 17.035], [-5.36, 5.148, 19.346], [-0.59, 2.554, 19.342], [-5.351, 2.549, 19.307], [-0.578, 5.146, 19.297], [-7.744, 1.248, 19.311], [-2.964, 3.854, 19.335], [-7.743, 3.831, 19.298], [-2.967, 1.236, 19.328]]}, "structure_relaxed_in_r2scan": {"lattice_angstrom": [[0.0, 5.194, 0.0], [-9.565, 0.0, 0.0], [-4.584, 1.967, 36.39]], "species": ["Hf", "Hf", "Rh", "Rh", "Rh", "Rh", "Rh", "Rh", "Rh", "Rh", "Rh", "Rh", "Hf", "Hf", "Hf", "Ga", "Ga", "N", "N", "N", "Ga", "N", "Ga", "N", "N", "Ga", "Ga", "Ga", "N", "Ga", "Ga", "N", "N", "N", "N", "N", "Ga", "Ga", "Ga", "Ga", "N", "Ga", "N", "Ga", "N", "Ga", "N", "Ga", "N", "Ga", "N", "Ga", "N", "Ga", "N", "Ga", "N", "Ga", "N", "Ga", "N", "Ga", "N", "Ga", "N", "Ga", "N", "Ga", "N", "Ga", "N", "Ga", "N", "Ga", "N", "Ga", "N", "Ga", "N", "Ga", "N", "Ga", "N", "Ga", "N", "Ga", "N", "Ga", "Ga", "Ga", "N", "N", "N", "N", "N", "Ga", "Ga", "N", "Ga", "Ga", "Ga", "N", "N", "N", "Ga", "N", "N", "Ga", "N", "Ga", "Ga", "Hf", "Hf", "Rh", "Rh", "Rh", "Ga", "Rh", "N", "Rh", "Rh", "Rh", "Rh", "Hf", "Hf", "Rh", "Rh", "Hf", "Hf", "Rh", "Rh", "Rh", "Rh", "Rh", "Rh", "Hf", "Hf", "Rh", "Rh", "Rh", "Rh", "Rh", "Rh"], "cartesian_positions_angstrom": [[-3.982, 3.179, -14.918], [-8.733, 0.568, -14.859], [-3.996, 0.594, -14.705], [-6.386, 1.954, -14.741], [-1.632, 1.847, -14.749], [-6.39, 4.495, -14.72], [-1.642, 4.515, -14.712], [-8.861, 3.168, -14.554], [-4.804, 4.431, -12.554], [-2.569, 0.687, -12.555], [-7.011, 0.698, -12.496], [-9.565, 1.098, -12.448], [-1.549, 3.197, -12.243], [-7.642, 3.211, -12.207], [-4.724, 2.039, -11.98], [-1.619, 0.142, -10.233], [-7.971, 0.141, -10.206], [-7.94, 3.315, -10.13], [-1.587, 3.313, -10.146], [-4.767, 3.101, -10.086], [-4.768, 5.055, -10.058], [-0.008, 0.707, -9.22], [-9.549, 2.661, -9.246], [-3.192, 0.624, -9.157], [-6.36, 0.619, -9.166], [-3.133, 2.579, -9.174], [-6.393, 2.571, -9.164], [-0.0, 5.212, -7.388], [-9.56, 3.257, -7.382], [-3.174, 5.185, -7.327], [-6.381, 5.181, -7.331], [-3.177, 3.231, -7.347], [-6.374, 3.229, -7.342], [-1.58, 0.648, -6.435], [-7.978, 0.646, -6.442], [-4.779, 0.63, -6.426], [-1.575, 2.603, -6.44], [-7.98, 2.602, -6.44], [-4.775, 2.584, -6.432], [-4.782, -0.003, -4.589], [-4.782, 3.236, -4.599], [-1.59, 0.002, -4.597], [-1.592, 3.24, -4.601], [-7.974, 0.002, -4.599], [-7.973, 3.24, -4.602], [-6.377, 2.599, -3.682], [-6.377, 0.642, -3.682], [-3.188, 2.599, -3.682], [-3.188, 0.642, -3.682], [0.0, 2.599, -3.682], [0.0, 0.642, -3.682], [-3.188, 0.002, -1.841], [-3.188, 3.239, -1.841], [0.0, 0.002, -1.841], [0.0, 3.239, -1.841], [-6.377, 0.002, -1.841], [-6.377, 3.239, -1.841], [-4.783, 2.599, -0.92], [-4.783, 0.642, -0.92], [-1.594, 2.599, -0.92], [-1.594, 0.642, -0.92], [-7.971, 2.599, -0.92], [-7.971, 0.642, -0.92], [-1.594, 0.002, 0.92], [-1.594, 3.239, 0.92], [-7.971, 0.002, 0.92], [-7.971, 3.239, 0.92], [-4.783, 0.002, 0.92], [-4.783, 3.239, 0.92], [-3.188, 2.599, 1.841], [-3.188, 0.642, 1.841], [0.0, 2.599, 1.841], [0.0, 0.642, 1.841], [-6.377, 2.599, 1.841], [-6.377, 0.642, 1.841], [0.0, 0.002, 3.682], [0.0, 3.239, 3.682], [-6.377, 0.002, 3.682], [-6.377, 3.239, 3.682], [-3.188, 0.002, 3.682], [-3.188, 3.239, 3.682], [-1.595, 2.596, 4.593], [-1.592, 0.64, 4.6], [-7.971, 2.596, 4.594], [-7.973, 0.641, 4.596], [-4.783, 2.595, 4.601], [-4.782, 0.639, 4.599], [-7.979, 5.191, 6.434], [-4.78, 5.186, 6.437], [-1.586, 5.191, 6.441], [-1.598, 3.236, 6.429], [-7.974, 3.236, 6.429], [-4.784, 3.23, 6.447], [-3.183, 0.63, 7.351], [-6.38, 0.634, 7.338], [-3.181, 2.581, 7.351], [-0.006, 2.593, 7.336], [-9.562, 0.642, 7.371], [-6.389, 2.587, 7.351], [-3.173, 5.18, 9.188], [-6.412, 5.183, 9.173], [-0.015, 3.272, 9.154], [-3.183, 3.228, 9.191], [-6.411, 3.232, 9.197], [-9.548, 5.215, 9.241], [-4.787, 0.597, 10.06], [-1.6, 0.673, 10.119], [-8.036, 2.58, 10.106], [-7.947, 0.666, 10.101], [-4.795, 2.594, 10.116], [-1.564, 2.682, 10.183], [-4.996, 5.253, 12.072], [-1.64, 0.492, 12.2], [-7.68, 1.06, 12.283], [-0.205, 3.001, 12.41], [-2.818, 3.419, 12.379], [-7.436, 3.739, 12.508], [-5.264, 2.631, 12.563], [-3.489, 1.309, 12.88], [-1.26, 3.871, 14.622], [-8.46, 2.552, 14.623], [-6.109, 1.242, 14.679], [-3.677, 5.156, 14.622], [-8.479, 5.166, 14.765], [-3.677, 2.545, 14.809], [-6.071, 3.887, 14.783], [-1.199, 1.332, 14.804], [-6.91, 2.56, 16.968], [-2.134, 5.169, 16.963], [-6.892, 5.157, 17.053], [-2.115, 2.58, 17.073], [-9.31, 3.864, 17.019], [-4.52, 1.255, 17.033], [-9.293, 1.272, 17.045], [-4.511, 3.879, 17.035], [-5.343, 5.167, 19.389], [-0.57, 2.58, 19.381], [-5.355, 2.569, 19.286], [-0.589, 5.173, 19.287], [-7.734, 1.278, 19.308], [-2.956, 3.875, 19.307], [-7.728, 3.862, 19.292], [-2.96, 1.249, 19.32]]}}], "notes_on_the_results": {"notes": ["the search could add or remove atoms at the chemical potentials given, as if from a reservoir, and the interface energy includes what that gained; had the two crystals been their only source, with pure elements left over, the same cells would give 2.04 J/m², or less if those elements reacted in turn"]}, "run_times": ["structure search with the learned potential PET-MAD (143 atoms): 681 s on 16 vCPUs (AMD EPYC).", "r²SCAN relaxation in our DFT code (143 atoms): 313 s on 16 vCPUs (AMD EPYC).", "r²SCAN single point in our DFT code (143 atoms): 1,153 s on 16 vCPUs (Intel Xeon)."]}